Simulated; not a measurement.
{"formula": "CaBr2", "space_group": "P4_2/mnm", "property": "refractive index and optical absorption", "method": {"name": "r²SCAN+rVV10 by independent particles, moved to HSE06's gap, without excitons, local fields, phonons or spin–orbit coupling", "program": "dft", "known_error": "In our tests on 54 crystals with direct gaps over 1.2 eV, it missed the refractive index measured below the gap by 3% on average, while Abbe numbers were about a quarter too high, and absorption near the edge was often only half the measured."}, "notes": ["The onsets rest on HSE06's gap, which is too narrow in such halides, and leave out excitons, which lower a real edge and so take back part of that error. In our tests on five, that gap lay from 1.5 eV under the measured edge of absorption to 0.3 above it.", "The remaining notes are on the crystal's structure and ground state.", "A measured crystal that otherwise matches it is reported with a distortion to a lower symmetry, which the calculated one lacks.", "A real form can lie above another if it is made at high pressure or temperature. DFT can also misrank two forms, as r²SCAN puts rutile above anatase, and hcp Co above bcc.", "The gap of a halide in r²SCAN+rVV10 is typically 25 to 35% too narrow, by our tests."], "caution": "The crystal's structure or ground state is in some doubt; see the notes after the results.", "values": {"refractive_index_at_long_wavelengths": 1.74, "electronic_permittivity": 3.04, "refractive_index_at_589_nm": 1.77, "refractive_index_at_589_nm_by_polarisation": {"across c": 1.76, "along c": 1.79}, "birefringence_at_long_wavelengths": 0.024, "birefringence_at_589_nm": 0.025, "abbe_number": 36, "onset_of_direct_absorption_at_1_per_μm_eV": 6.36, "onset_above_band_gap_eV": 0.55, "onset_of_direct_absorption_at_10_per_μm_eV": 6.74, "direct_absorption_at_589_nm_per_μm": 0, "efficiency_of_an_ideal_solar_cell_0.5_μm_thick_by_direct_absorption_percent": 0.0}, "structure": {"cell": {"a": 6.761, "c": 4.334}, "sites": [["Ca", "2a", 0, 0, 0], ["Br", "4f", 0.3013, 0.3013, 0]], "relaxed_in": "r²SCAN+rVV10", "starting_structure": "a calculated one from the Materials Project"}, "ground_state": {"method": "r²SCAN+rVV10", "program": "dft", "energy_above_hull_meV_per_atom": 12, "magnetic_order": "none"}, "notes_on_the_results": {"notes": ["Every transition is moved up by 0.86 eV, which makes the least direct gap 5.81 eV, as in HSE06. That is also its band gap.", "The transition across r²SCAN+rVV10's least direct gap, at Γ, is forbidden or nearly so: its Kane energy 2|p|²/m is under 0.01 eV. The first transition at that point whose mean Kane energy is 1 eV or more lies 0.55 eV higher.", "Direct absorption that is under 1 per μm, but can still matter in a thick piece, begins at the least direct gap of 5.81 eV.", "Some polarisation reaches 1 per μm at 6.32 eV, and at 6.58 eV all of them do, a spread of 0.26 eV. By axis, it is first reached at 6.32 eV across c and 6.58 eV along c.", "Up to 13 eV, the mean ε₂, smoothed by 0.1 eV, has peaks of 5.1 at 7.2 eV, 5.4 at 8.1 eV and 5.5 at 9.3 eV.", "The remaining notes are on the crystal's structure and ground state.", "The crystal lies 12 meV per atom above another structure of this formula, one from Alexandria in space group R-3m.", "Another structure of this formula, a measured one (COD 4031227) in space group Pnnm, lies 6 meV per atom below the crystal."]}, "run_times": {"this_property": ["HSE06 single point with band energies (6 atoms, 45 k-points, bands at 5 k-points): 9 s on 16 vCPUs (AMD EPYC).", "r²SCAN+rVV10 single point with independent-particle optics (6 atoms, 80 k-points, 20-point k-mesh for the optics, 69 bands, k·p interpolation between the k-points): 35 s on 4 vCPUs (AMD EPYC).", "r²SCAN+rVV10 single point with independent-particle optics (6 atoms, 80 k-points, 1 k-point for the optics, 30 empty bands): 11 s on 4 vCPUs (AMD EPYC).", "Together these used 5.5 vCPU-minutes."]}}